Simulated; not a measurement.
{"formula": "C3HO6Tb", "space_group": "Pnma", "property": "band gap under pressure", "method": {"name": "r²SCAN+rVV10, from cells of slightly less and more volume with the shape and atoms relaxed, at 0 K", "program": "our DFT code", "known_error": "In our tests of r²SCAN on nine mostly stiff crystals without moments, the gap's dE/d ln V was on average 1.0 eV from the measured one and its dE/dP 7 meV per GPa, though a soft crystal's error per GPa can be many times that; none of those tests used our PAW files with 4f in the core."}, "notes": ["With 4f held in the core, the band edges are those of the other electrons, and the real crystal may have a 4f level between them.", "The remaining notes are on the crystal's structure and ground state.", "Tb is calculated as trivalent, with its 4f electrons held in the core, so their moment and levels are left out. Its PAW file is pslibrary's, regenerated with an added f projector that was set by agreement with VASP.", "Tb's filled 4f level can really lie above the anions' bands, and narrow the gap greatly.", "The gap in r²SCAN+rVV10 is usually too narrow, unless a real 4f level lies inside it."], "caution": "Some of these results are doubtful; see the notes after them.", "structure": {"cell": {"a": 6.984, "b": 10.495, "c": 6.546}, "sites": [["Tb", "4c", 0.2017, 0.25, 0.1334], ["H", "4c", 0.2837, 0.25, 0.6192], ["C", "4c", 0.1281, 0.25, 0.6297], ["C", "8d", 0.0958, 0.5211, 0.9516], ["O", "4c", 0.0348, 0.25, 0.4629], ["O", "4c", 0.0543, 0.25, 0.8029], ["O", "8d", 0.0877, 0.6238, 0.8506], ["O", "8d", 0.24, 0.0456, 0.9794]], "relaxed_in": "r²SCAN+rVV10", "starting_structure": "a measured one from the Crystallography Open Database"}, "values": {"gap_slope_with_pressure_meV_per_GPa": -25.7, "gap_slope_with_log_volume_eV": 2.2, "least_direct_gap_slope_with_log_volume_eV": 2.06, "hydrostatic_bulk_modulus_GPa": 85.6}, "ground_state": {"method": "r²SCAN+rVV10", "program": "our DFT code", "energy_above_hull_meV_per_atom": 73, "band_gap_eV": 3.67, "magnetic_order_without_4f_moments": "none"}, "notes_on_the_results": {"notes": ["With 2% less and more volume (steps of 0.02 in ln V), and the shape and atoms relaxed, the pressure changes by +1.80 and −1.62 GPa, which is a bulk modulus of 85.6 GPa. Each 1% of volume changes a by 0.47%, b by 0.32% and c by 0.21%.", "The r²SCAN+rVV10 gap changes by −45 meV when squeezed and by +43 meV when stretched, so dE/d ln V is 2.20 eV and dE/dP is −25.7 meV per GPa.", "The least direct gap changes by −42 meV when squeezed and by +40 meV when stretched, so its dE/d ln V is 2.06 eV and its dE/dP is −24.0 meV per GPa.", "Its elastic constants didn't settle whether the structure is mechanically stable, and these results are for it with its symmetry kept."]}, "run_times": {"this_property": ["Our DFT code, r²SCAN+rVV10 relaxation in a fixed cell, 8 runs (44 atoms, 90 k-points): from 16 s (2 steps) to 35 s (3 steps) on 16 vCPUs, summing to 3.6 min.", "Our DFT code, r²SCAN+rVV10 single point with band energies, 3 runs (44 atoms, 24 k-points, bands at 34 k-points): 13 to 17 s each on 16 vCPUs (AMD EPYC), summing to 43 s.", "Together these used 69 vCPU-minutes."]}}